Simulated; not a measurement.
{"material": "amorphous Hf₀.₉Tm₀.₁O₁.₉₅ on 4H-SiC", "family": "amorphous insulators on GaN and silicon carbide", "design": {"channel": "4H-SiC", "host": "Hf", "guest": "Tm", "share": 0.1, "nitrogen": 0}, "what": "band alignment of amorphous Hf₀.₉Tm₀.₁O₁.₉₅ on 4H-SiC(0001)", "method": "The line-up is the mean of 10 stacks in r²SCAN, and the insulator's edges are the median of 6 vibrating cells in dielectric-dependent PBE0. All were quenched with the learned potential PET-MAD. The channel's edges are HSE06's, with spin–orbit coupling. The code is our DFT code, but for the channel's lattice and spin–orbit shift and the permittivity, which are VASP's. The interfaces are abrupt, with no interlayer. A stack has a gap if r²SCAN gives it over 0.3 eV at its one k-point. The others are averaged in, and the barriers are unsound if they are the majority. The optical permittivity is from r²SCAN in VASP.", "check_against_measurements": {"summary": "Barriers for holes were compared with 18 photoemission values from three groups, mostly of simple oxides on GaN. A change of insulator within one group's values was 0.63 eV off, against 1.03 eV for predicting no change, but among the metal oxides alone it was hardly better than predicting no change. Barriers for electrons failed the same check (1.6 eV off, no better than no change), and oxynitrides, the interface's own dipole and the other properties are unchecked.", "properties": {"barrier for holes": {"bar": "missed, with an error in a change of 0.63 eV, where 0.5 was allowed and predicting no change gives 1.03", "least_change_taken_as_resolved": "0.65 eV"}}, "failed": {"barrier for electrons": "an error in a change of 1.63 eV, against a bar of 0.50 and 1.60 for predicting no change"}}, "known_limit": "Against 12 measured cases on GaN and SiC, ten of this method's conduction edges were within about 0.8 eV, as often high as low. MgO's was about 3 eV too low, and that of an oxide of Al and Ti 1.5 eV too high. So a change in the barrier for electrons between insulators was no better than predicting none. Where our DFT code holds a lanthanide's 4f shell in the core, it uses pslibrary's PAW files with an added f projector. That projector was set by agreement with VASP, so a repeat in VASP isn't wholly independent.", "caveats": ["The learned potential treated Tm as Lu. DFT has Tm with its 4f shell in the core, so the edges leave out any 4f levels.", "By our own rule, a cell is partly crystallised if its cations' strongest Bragg peak is over half a perfect crystal's. Glassy ones have 0.15 to 0.4 of it, and some lie between.", "The hybrid's gaps of these glasses can miss those of real films by about 2 eV either way. Silica's is 9.9 eV against a measured 8.9 (Afanas'ev and Stesmans, 2000), and MgO's barriers on GaN are 2.3 eV for holes and 0.1 for electrons, against a measured 1.2 and 2.8 (Supardan and colleagues, 2019)."], "against_photoemission": "This very pair wasn't compared. In the check's HfO₂ on 4H-SiC, the insulator's conduction edge over the channel's valence edge is 0.23 eV above one group's measured value, and the barrier for holes is 0.57 eV above one group's measured value. This design may miss by another amount.", "percent_of_stacks_with_a_gap": 100.0, "channel_gap_ev": 3.137, "values": {"electron_barrier_ev": 0.715, "hole_barrier_ev": 2.271, "insulator_gap_ev": 6.124, "density_g_cm3": 8.942, "optical_permittivity": 4.026}, "standard_errors_of_sampling": {"electron_barrier_ev": 0.132, "hole_barrier_ev": 0.133, "insulator_gap_ev": 0.098, "density_g_cm3": 0.118, "optical_permittivity": 0.061}, "partly_crystallised_but_counted_with_the_rest": {"stacks": "0 of 10", "cells_of_the_glass": "2 of 6"}, "definitions": "The barrier for holes is the channel's valence edge less the insulator's, and that for electrons is the insulator's conduction edge less the channel's. By our own rule, the glass's valence edge passes over one filled level for every 20 anions, which in oxides usually puts it 0.2 to 0.7 eV under the highest, and with nitrogen can put it further. Its conduction edge passes over up to as many empty levels that are spread over fewer than ten atoms.", "run_times": ["r²SCAN and HSE06 on the channel's crystal in our DFT code (8 atoms): 8 s on 16 vCPUs (Intel Xeon).", "melt, quench and vibrations of the glass with PET-MAD, 6 runs (106 atoms): 1,986 to 2,251 s each on 4 vCPUs (AMD EPYC).", "r²SCAN relaxation of the glass in our DFT code, 6 runs (106 atoms): 213 to 810 s each on 16 vCPUs (AMD EPYC, Intel Xeon).", "levels of the glass in our DFT code, once with HSE06 and twice with dielectric-dependent PBE0, 6 runs (106 atoms): 457 to 835 s each on 16 vCPUs (AMD EPYC, Intel Xeon).", "melt and quench of the insulator on the channel with PET-MAD, 10 runs (286 atoms): 1,159 to 1,837 s each on 16 vCPUs (AMD EPYC).", "r²SCAN relaxation of the stack in our DFT code, 10 runs (382 atoms): 309 to 1,079 s each on 16 vCPUs (AMD EPYC, Intel Xeon)."]}